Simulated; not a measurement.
{"formula": "Rb3Sc2TiSe6", "space_group": "C2/m", "property": "electric field gradients and quadrupole couplings", "method": {"name": "r²SCAN+rVV10", "program": "dft", "known_error": "In our tests on 74 crystals, none a known magnet or with a U, 83 quadrupole couplings lay typically 10% from the measured ones, but small ones can be far off, and in four salts with nearly degenerate d orbitals Fe's Mössbauer splittings were mostly 1.6 to 3 times too large."}, "notes": ["The gradients are for atoms at rest. Vzz is the tensor's principal value of largest size. A coupling is the size of eQVzz/h, for the isotope's tabulated quadrupole moment Q (Stone, IAEA, INDC(NDS)-0833, 2021). A site's number counts its element's sites in the structure's order.", "The gradients are those of the magnetic state, whose order, uneven filling of the orbitals or slight distortion can give a site a gradient or an asymmetry that the structure's symmetry forbids. Where it makes a site's atoms differ, the largest is given. An NQR line leaves out the hyperfine field of that order, which would split it.", "The remaining notes are on the crystal's structure and ground state.", "Without a U, the gap in r²SCAN+rVV10 of a compound with moments on an open d shell can be several times too narrow.", "r²SCAN+rVV10 can choose the wrong magnetic order, or give one to a crystal that really has none."], "caution": "Some of these results are doubtful; see the notes after them.", "structure": {"cell": {"a": 6.873, "b": 11.859, "c": 8.157, "beta": 106.37}, "sites": [["Rb", "2a", 0, 0, 0], ["Rb", "4g", 0, 0.3313, 0], ["Sc", "4h", 0, 0.165, 0.5], ["Ti", "2d", 0, 0.5, 0.5], ["Se", "4i", 0.2344, 0, 0.6884], ["Se", "8j", 0.2243, 0.3365, 0.685]], "relaxed_in": "r²SCAN+rVV10", "starting_structure": "a calculated one from the Alexandria database"}, "values": {"sites": {"Rb1": {"Vzz_1e21_V_per_m2": -7.65, "asymmetry": 0.09, "isotope": "87Rb", "quadrupole_coupling_size_MHz": 24.7, "highest_NQR_line_MHz": 12.4}, "Rb2": {"Vzz_1e21_V_per_m2": -7.67, "asymmetry": 0.01, "isotope": "87Rb", "quadrupole_coupling_size_MHz": 24.8, "highest_NQR_line_MHz": 12.4}, "Sc": {"Vzz_1e21_V_per_m2": 0.32, "asymmetry": 0.22, "Vzz_axis": "along c", "isotope": "45Sc", "quadrupole_coupling_size_MHz": 1.71, "highest_NQR_line_MHz": 0.365}, "Ti": {"Vzz_1e21_V_per_m2": 7.03, "asymmetry": 0.43, "isotope": "49Ti", "quadrupole_coupling_size_MHz": 42.0, "highest_NQR_line_MHz": 8.83}, "Se1": {"Vzz_1e21_V_per_m2": -3.48, "asymmetry": 0.87}, "Se2": {"Vzz_1e21_V_per_m2": 2.93, "asymmetry": 0.63}}}, "ground_state": {"method": "r²SCAN+rVV10", "program": "dft", "energy_above_hull_meV_per_atom": 23, "magnetic_order": "ferromagnetic", "kind_of_order_is_decided_in_this_method": false}, "notes_on_the_results": {"notes": ["Where the asymmetry is near 1, Vzz's sign and axis say little.", "The remaining notes are on the crystal's structure and ground state.", "The magnetic order is undecided, since the lowest states are too close to rank with confidence."]}, "run_times": {"this_property": ["r²SCAN+rVV10 single point with electric field gradients (12 atoms, 128 k-points, spin-polarised): 78 s on 16 vCPUs (Intel Xeon)."]}}